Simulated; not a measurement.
{"subject": "A step of wet etching: the Si–O bond of Si(OSiH₃)₂(CH₃)–OSiH₃, attacked in water by acetic acid, with 3 further water molecules", "context": "The cluster is a free molecule that stands for one site of a low-k organosilicate, with no lattice to hold it. The etchant is met in etchants and developers with acetic acid. Clusters and etchants are crossed systematically, so this needn't be a workable etch, and one step's rate isn't a film's etch rate.", "cluster_smiles": "C[Si:1](O[SiH3])(O[SiH3])[O:2][SiH3]", "etchant_smiles": "[OH:3]C(C)=O", "numbered_atoms": "1 is the centre, 2 leaves it, and 3 or an atom like it attacks. Protons on N, O, S and halogens are free to move, so the names are of the starting forms.", "total_charge": 0, "method": {"search": "A learned potential (OrbMol-v2), with a correction for the solvent that we fitted to DFT, searched at random for the complexes, intermediates and saddles, with protons passing directly or by way of the other molecules. It kept only paths on which the named etchant breaks the named bond, though a water may bind the centre too, and which leave the cluster's other bonds whole. So an attack by another of the molecules, on another bond or on a capping group may be faster. Most of that search ran on a quicker network that we taught to copy the potential, which then refined the lowest. All structures are closed shells, so no path by way of radicals, or of the solid's own electrons and holes, was searched.", "structures_and_vibrations": "B3LYP-D4 in PySCF, in a C-PCM continuum of water with SMD's radii (but at least 2 Å for metals), then converged the lowest candidates, followed each saddle downhill to both its ends by relaxations in short steps, and gave the vibrations, by differences of its forces. Its basis is def2-SVP on H to F, and def2-TZVP on heavier atoms without the main groups' f functions, with diffuse functions on N, chalcogens and halogens. Every structure, vibration and energy here is from DFT or beyond. ", "energies": "Final energies are single points by PySCF, in the def2-TZVPD basis with density fitting, in SMD's continuum of water at 25 °C, with SMD18's radii for Br and I and at least 2 Å for each metal. Elements past Kr have def2's scalar-relativistic core potentials, and there is no other relativity, no spin–orbit coupling and no counterpoise correction. The second continuum is C-PCM, with 1.2 times the van der Waals radii (1.32 Å for H, and at least 2.4 Å for metals) and no surface tensions. The values in a vacuum are on the same structures. There most ions with two or more negative charges don't bind their last electrons, which only the basis holds in. CCSD(T) is a composite estimate of its basis limit in a vacuum, with ωB97M-V's solvation energy added: Hartree–Fock in quadruple zeta, MP2's correlation extrapolated from triple and quadruple zeta (both by PySCF), and Psi4's DLPNO-CCSD(T) less its local MP2 in triple zeta, with its normal cut-offs, but for a tight one on pairs and looser ones on triples. The bases are jun-cc-pV(n+d)Z for H, B to F and Al to Cl, cc-pwCVnZ for the d block, and aug-cc-pwCVnZ less its highest diffuse shell for the heavier p block, with core potentials from Cu on. The d block's outer cores and the heavier p block's d shells are correlated, and other cores are frozen. On 14 small reactions of ours, the local approximation was 0.014 eV (0.6% of their mean size) from canonical CCSD(T) on average, and at most 0.04 eV (3%), and bound every complex a little too weakly.", "charges_and_bond_orders": "Charges, Wiberg's bond orders (both in intrinsic atomic orbitals) and frontier levels are ωB97M-V's in SMD. Atoms are numbered by their lines in that point's own structure, and angles are in degrees.", "free_energies": "A free energy adds to each method's energy the zero-point and thermal terms of a rigid rotor and harmonic oscillator, with Grimme's free-rotor entropy for soft modes, at 1 mol/L. Each state is the lowest arrangement that was found for it, with no symmetry number or entropy of conformers, so values are for one bond. Changes of conformer and of hydrogen bonds, the moves of protons away from an intermediate's centre or within the reactants' and products' complexes, and a metal's uptake of water are all taken to be fast.", "barriers_and_rates": "The barrier is the largest rise in free energy along the path, from the separate reactants, their complex, or any intermediate that is reached before that rise's top. B3LYP-D4, with estimated thermal terms, judges which minima off the path are so reached. But where such a minimum seemed deep enough to raise the barrier, and its way in lay within about 30 kJ/mol of that top, ωB97M-V at 25 °C settles it for all methods. Every method's barrier is along the path that is lowest by ωB97M-V, which needn't be its own lowest. Rates are Eyring's, with no tunnelling or recrossing. The continuum is that of pure water at 25 °C at every temperature, which is a rough stand-in for a hot or concentrated bath, and its own entropy is counted in the energy. Bringing molecules together costs a gas's entropy here, so a barrier from the separate reactants probably grows too fast with temperature, by roughly 15 kJ/mol in 100 K, and these rates give no reliable activation energy."}, "known_errors": "These calculations missed their check against measurements, in every method. On 31 measured rates of molecules in water, ωB97M-V's barriers are 13 kJ/mol (17%) off on average, which is over a hundredfold in rate. It orders 49 of 53 clearly different pairs of molecules' rates rightly, but its differences are about as far off as the measured ones are large. Against 19 etch rates of Si, Ge and their compounds, each taken as one site's barrier, it's 27 kJ/mol (30%) off, and orders only 16 of 21 clear pairs rightly, so it doesn't predict selectivities. Its 22 activation energies are 30 kJ/mol (51%) too low on average. No molecule tested an oxidation, fluoride's attack on Si, or any bond of Si or Ge but Si–O, and nothing tested HfO₂, ZrO₂, a low-k film or any III–V compound but AlN. For Si–O bonds, ωB97M-V's barriers are 13 kJ/mol (19%) too high on average for four methylsiloxanes with H₃O⁺ and OH⁻, but 30 (30%) too low against six etch rates of silica. In our own tests, three new searches in place of the one, with an earlier and less thorough way of following them up, moved 102 barriers by 4 kJ/mol (6%) on average, 13 of them by over 10, and by at most 26. Converging and vibrating the structures again in a triple-zeta basis on every atom moved 21 smaller cases' barriers by 1.2 kJ/mol (1.4%) on average, and by at most 4. The forces leave out the grid's response. Adding it, on a finer grid, moved 34 structures' free energies by 0.3 kJ/mol on average (0.4% of a typical barrier), and by at most 3.", "separate_reactants": {"about": "The zero of every level is the cluster alone at 1 mol/L, and the etchant together with its waters at 1 mol/L, each in the continuum.", "cluster": {"centre": "Si2", "centre's_charge": 1.84, "centre's_neighbours": [{"atoms": "Si2–O7", "group": "O(Si), which leaves", "length_ang": 1.637, "bond_order": 0.72, "charge": -1.01, "hydrogen_bonds_accepted": 0}, {"atoms": "Si2–C1", "group": "CH₃", "length_ang": 1.834, "bond_order": 0.82, "charge": -0.93, "angle_from_the_leaving_atom": 111}, {"atoms": "Si2–O3", "group": "O(Si)", "length_ang": 1.637, "bond_order": 0.72, "charge": -1.01, "hydrogen_bonds_accepted": 0, "angle_from_the_leaving_atom": 108}, {"atoms": "Si2–O5", "group": "O(Si)", "length_ang": 1.637, "bond_order": 0.72, "charge": -1.01, "hydrogen_bonds_accepted": 0, "angle_from_the_leaving_atom": 108}], "highest_filled_eV": -10.901, "lowest_empty_eV": 0.839}, "etchant_with_its_waters": {"molecules": "C₂H₄O₂ + 3 H₂O", "highest_filled_eV": -10.681}}, "mechanism": "direct: no adduct of the new group was found to lie on the path", "lowest_path_found": [{"point": "the reactants' complex", "molecules": "Si₄CH₁₂O₃ + C₂H₄O₂ + 3 H₂O", "free_energy_at_25_C_kJ_per_mol": {"ωB97M-V": 30.1, "PBE0-D3(BJ)": 30.3, "r²SCAN-D4": 28.5, "LC-ωPBE-D3(BJ)": 31.1, "ωB97M-V in C-PCM": 39.1}, "energy_without_thermal_terms_by_ωB97M-V_kJ_per_mol": -39.5, "centre": "Si2", "centre's_charge": 1.83, "centre's_neighbours": [{"atoms": "Si2–O7", "group": "O(Si), which leaves", "length_ang": 1.642, "bond_order": 0.71, "charge": -1.0, "hydrogen_bonds_accepted": 1}, {"atoms": "Si2–C1", "group": "CH₃", "length_ang": 1.838, "bond_order": 0.81, "charge": -0.94, "angle_from_the_leaving_atom": 111}, {"atoms": "Si2–O3", "group": "O(Si)", "length_ang": 1.625, "bond_order": 0.75, "charge": -1.0, "hydrogen_bonds_accepted": 0, "angle_from_the_leaving_atom": 108}, {"atoms": "Si2–O5", "group": "O(Si)", "length_ang": 1.644, "bond_order": 0.71, "charge": -1.0, "hydrogen_bonds_accepted": 1, "angle_from_the_leaving_atom": 106}]}, {"point": "saddle 1", "what": "Between the two ends of its descents, Si2–O12 forms, Si2–O7 breaks, H28 moves from O9 to O14, H32 moves from O13 to O15, H35 moves from O14 to O13 and H36 moves from O15 to O7.", "unstable_mode_per_cm": "537i", "that_mode_mostly_changes": ["O13–H32", "O15–H32"], "free_energy_at_25_C_kJ_per_mol": {"ωB97M-V": 95.0, "PBE0-D3(BJ)": 94.6, "r²SCAN-D4": 85.8, "LC-ωPBE-D3(BJ)": 93.8, "ωB97M-V in C-PCM": 107.6}, "energy_without_thermal_terms_by_ωB97M-V_kJ_per_mol": 34.5, "centre": "Si2", "centre's_charge": 1.75, "centre's_neighbours": [{"atoms": "Si2–O7", "group": "O(Si), which leaves", "length_ang": 1.78, "bond_order": 0.52, "charge": -0.99, "hydrogen_bonds_accepted": 1}, {"atoms": "Si2–C1", "group": "CH₃", "length_ang": 1.863, "bond_order": 0.8, "charge": -0.9, "angle_from_the_leaving_atom": 96}, {"atoms": "Si2–O3", "group": "O(Si)", "length_ang": 1.659, "bond_order": 0.69, "charge": -1.0, "hydrogen_bonds_accepted": 0, "angle_from_the_leaving_atom": 93}, {"atoms": "Si2–O5", "group": "O(Si)", "length_ang": 1.667, "bond_order": 0.68, "charge": -1.0, "hydrogen_bonds_accepted": 0, "angle_from_the_leaving_atom": 90}, {"atoms": "Si2–O12", "group": "O(C)", "length_ang": 1.993, "bond_order": 0.35, "charge": -0.63, "hydrogen_bonds_accepted": 0, "angle_from_the_leaving_atom": 173}], "other_changing_bonds": [{"atoms": "O7–H36", "length_ang": 1.537, "bond_order": 0.17}, {"atoms": "O13–H32", "length_ang": 1.212, "bond_order": 0.42}, {"atoms": "O13–H35", "length_ang": 1.023, "bond_order": 0.66}, {"atoms": "O14–H35", "length_ang": 1.558, "bond_order": 0.18}, {"atoms": "O15–H32", "length_ang": 1.203, "bond_order": 0.42}, {"atoms": "O15–H36", "length_ang": 1.026, "bond_order": 0.66}], "other_imaginary_modes_counted_as_real_per_cm": ["10i"]}, {"point": "the products' complex", "molecules": "Si₃C₃H₁₂O₄ + SiH₄O + 3 H₂O", "free_energy_at_25_C_kJ_per_mol": {"ωB97M-V": 51.7, "PBE0-D3(BJ)": 56.4, "r²SCAN-D4": 54.2, "LC-ωPBE-D3(BJ)": 54.2, "ωB97M-V in C-PCM": 57.7}, "energy_without_thermal_terms_by_ωB97M-V_kJ_per_mol": -4.8, "centre": "Si2", "centre's_charge": 1.83, "centre's_neighbours": [{"atoms": "Si2–O7", "group": "OH(Si), which leaves", "length_ang": 4.284, "bond_order": 0, "charge": -0.94, "hydrogen_bonds_accepted": 0}, {"atoms": "Si2–C1", "group": "CH₃", "length_ang": 1.829, "bond_order": 0.84, "charge": -0.93}, {"atoms": "Si2–O3", "group": "O(Si)", "length_ang": 1.619, "bond_order": 0.75, "charge": -1.0, "hydrogen_bonds_accepted": 0}, {"atoms": "Si2–O5", "group": "O(Si)", "length_ang": 1.613, "bond_order": 0.76, "charge": -1.0, "hydrogen_bonds_accepted": 0}, {"atoms": "Si2–O12", "group": "O(C)", "length_ang": 1.705, "bond_order": 0.61, "charge": -0.66, "hydrogen_bonds_accepted": 0}]}], "barrier": {"at_25_C_kJ_per_mol": {"ωB97M-V": 95.0, "PBE0-D3(BJ)": 94.6, "r²SCAN-D4": 85.8, "LC-ωPBE-D3(BJ)": 93.8, "ωB97M-V in C-PCM": 107.6}, "range_over_the_methods_kJ_per_mol": 21.8, "that_range_as_percent_of_ωB97M-V's_barrier": 23, "by_ωB97M-V_it_runs": "from the separate reactants to saddle 1", "its_parts_by_ωB97M-V_kJ_per_mol": {"energy_in_a_vacuum": 69.6, "the_continuum": -35.0, "zero_point_energy": -0.8, "thermal_enthalpy": -4.0, "minus_T_times_entropy": 65.3}, "the_same_rise_by_the_structures'_B3LYP-D4_kJ_per_mol": 99.2}, "rates": [{"celsius": 25, "barrier_by_ωB97M-V_kJ_per_mol": 95.0, "log10_of_the_rate_per_second_with_1_mol_per_L_of_etchant": {"ωB97M-V": -3.9, "PBE0-D3(BJ)": -3.8, "r²SCAN-D4": -2.2, "LC-ωPBE-D3(BJ)": -3.6, "ωB97M-V in C-PCM": -6.1}, "log10_of_the_dilute_rate_constant_from_the_separate_reactants_by_ωB97M-V_L_per_mol_s": -3.9}, {"celsius": 80, "barrier_by_ωB97M-V_kJ_per_mol": 106.9, "log10_of_the_rate_per_second_with_1_mol_per_L_of_etchant": {"ωB97M-V": -3.0, "PBE0-D3(BJ)": -2.9, "r²SCAN-D4": -1.6, "LC-ωPBE-D3(BJ)": -2.8, "ωB97M-V in C-PCM": -4.8}}], "another_path": {"mechanism": "associative: the centre takes a new group, and the bond breaks afterwards", "points": ["the reactants' complex", {"point": "saddle 2", "what": "Between the two ends of its descents, Si2–O12 forms, H33 moves from O9 to O13 and H36 moves from O13 to O15.", "unstable_mode_per_cm": "68i", "that_mode_mostly_changes": ["Si2–O12"], "free_energy_at_25_C_kJ_per_mol": {"ωB97M-V": 100.6, "PBE0-D3(BJ)": 102.5, "r²SCAN-D4": 95.6, "LC-ωPBE-D3(BJ)": 102.6, "ωB97M-V in C-PCM": 116.8}, "energy_without_thermal_terms_by_ωB97M-V_kJ_per_mol": 24.5, "centre": "Si2", "centre's_charge": 1.76, "centre's_neighbours": [{"atoms": "Si2–O7", "group": "O(Si), which leaves", "length_ang": 1.722, "bond_order": 0.59, "charge": -1.01, "hydrogen_bonds_accepted": 1}, {"atoms": "Si2–C1", "group": "CH₃", "length_ang": 1.854, "bond_order": 0.82, "charge": -0.9, "angle_from_the_leaving_atom": 97}, {"atoms": "Si2–O3", "group": "O(Si)", "length_ang": 1.646, "bond_order": 0.72, "charge": -1.0, "hydrogen_bonds_accepted": 0, "angle_from_the_leaving_atom": 97}, {"atoms": "Si2–O5", "group": "O(Si)", "length_ang": 1.683, "bond_order": 0.66, "charge": -0.98, "hydrogen_bonds_accepted": 1, "angle_from_the_leaving_atom": 95}, {"atoms": "Si2–O12", "group": "O(C)", "length_ang": 2.202, "bond_order": 0.24, "charge": -0.64, "hydrogen_bonds_accepted": 0, "angle_from_the_leaving_atom": 175}], "other_changing_bonds": [{"atoms": "O13–H36", "length_ang": 1.445, "bond_order": 0.24}, {"atoms": "O15–H36", "length_ang": 1.058, "bond_order": 0.59}]}, {"point": "intermediate 1", "what": "an adduct", "molecules": "Si₄C₃H₁₅O₅⁻ + H₃O⁺ + 2 H₂O", "free_energy_at_25_C_kJ_per_mol": {"ωB97M-V": 98.8, "PBE0-D3(BJ)": 99.7, "r²SCAN-D4": 92.8, "LC-ωPBE-D3(BJ)": 99.4, "ωB97M-V in C-PCM": 113.0}, "energy_without_thermal_terms_by_ωB97M-V_kJ_per_mol": 21.8, "centre": "Si2", "centre's_charge": 1.75, "centre's_neighbours": [{"atoms": "Si2–O7", "group": "O(Si), which leaves", "length_ang": 1.699, "bond_order": 0.64, "charge": -0.98, "hydrogen_bonds_accepted": 1}, {"atoms": "Si2–C1", "group": "CH₃", "length_ang": 1.863, "bond_order": 0.81, "charge": -0.9, "angle_from_the_leaving_atom": 122}, {"atoms": "Si2–O3", "group": "O(Si)", "length_ang": 1.661, "bond_order": 0.7, "charge": -1.0, "hydrogen_bonds_accepted": 0, "angle_from_the_leaving_atom": 115}, {"atoms": "Si2–O5", "group": "O(Si)", "length_ang": 1.76, "bond_order": 0.54, "charge": -1.01, "hydrogen_bonds_accepted": 1, "angle_from_the_leaving_atom": 92}, {"atoms": "Si2–O12", "group": "O(C)", "length_ang": 1.988, "bond_order": 0.35, "charge": -0.63, "hydrogen_bonds_accepted": 0, "angle_from_the_leaving_atom": 86}]}, {"point": "saddle 3", "what": "Between the two ends of its descents, Si2–O7 breaks, H34 moves from O14 to O7 and H37 moves from O13 to O14.", "unstable_mode_per_cm": "488i", "that_mode_mostly_changes": ["O14–H37", "O13–H37"], "free_energy_at_25_C_kJ_per_mol": {"ωB97M-V": 95.2, "PBE0-D3(BJ)": 95.0, "r²SCAN-D4": 85.8, "LC-ωPBE-D3(BJ)": 94.1, "ωB97M-V in C-PCM": 107.1}, "energy_without_thermal_terms_by_ωB97M-V_kJ_per_mol": 32.6, "note": "By ωB97M-V, with the thermal terms, it lies under a neighbouring minimum, and so is no barrier from that side.", "centre": "Si2", "centre's_charge": 1.75, "centre's_neighbours": [{"atoms": "Si2–O7", "group": "O(Si), which leaves", "length_ang": 1.782, "bond_order": 0.51, "charge": -0.99, "hydrogen_bonds_accepted": 1}, {"atoms": "Si2–C1", "group": "CH₃", "length_ang": 1.863, "bond_order": 0.8, "charge": -0.9, "angle_from_the_leaving_atom": 94}, {"atoms": "Si2–O3", "group": "O(Si)", "length_ang": 1.666, "bond_order": 0.68, "charge": -1.0, "hydrogen_bonds_accepted": 0, "angle_from_the_leaving_atom": 91}, {"atoms": "Si2–O5", "group": "O(Si)", "length_ang": 1.661, "bond_order": 0.69, "charge": -1.0, "hydrogen_bonds_accepted": 0, "angle_from_the_leaving_atom": 92}, {"atoms": "Si2–O12", "group": "O(C)", "length_ang": 1.989, "bond_order": 0.36, "charge": -0.63, "hydrogen_bonds_accepted": 0, "angle_from_the_leaving_atom": 174}], "other_changing_bonds": [{"atoms": "O7–H34", "length_ang": 1.545, "bond_order": 0.17}, {"atoms": "O13–H37", "length_ang": 1.186, "bond_order": 0.44}, {"atoms": "O14–H34", "length_ang": 1.023, "bond_order": 0.67}, {"atoms": "O14–H37", "length_ang": 1.229, "bond_order": 0.4}]}, "the products' complex"], "barrier_at_25_C_kJ_per_mol": {"ωB97M-V": 100.6, "PBE0-D3(BJ)": 102.5, "r²SCAN-D4": 95.6, "LC-ωPBE-D3(BJ)": 102.6, "ωB97M-V in C-PCM": 116.8}}, "net_reaction": {"about": "That bond's reaction with the neutral reagent, between separate molecules in the continuum with no explicit water, each at 1 mol/L but for water, which is pure. Against eight measured equilibria, ωB97M-V's net reactions are 28 kJ/mol (109%) too favourable for the four in which HF replaces a borate's OH, and 6 (47%) off on average for the rest.", "smiles": "CC(=O)O + C[Si](O[SiH3])(O[SiH3])O[SiH3] >> CC(=O)O[Si](C)(O[SiH3])O[SiH3] + O[SiH3]", "free_energy_at_25_C_kJ_per_mol": {"ωB97M-V": 23.1, "PBE0-D3(BJ)": 27.9, "r²SCAN-D4": 25.2, "LC-ωPBE-D3(BJ)": 27.4, "CCSD(T)": 24.8, "ωB97M-V in C-PCM": 25.1}, "energy_without_thermal_terms_by_ωB97M-V_kJ_per_mol": 18.6}, "starts_in_the_search": 8912, "series": ["Si(OSiH₃)₂R–OSiH₃, in which what changes is the group R on the centre", "Si–OSiH₃, with OSiH₃ or CH₃ on the centre, in which what changes is the number of CH₃ groups on the centre", "Si(OSiH₃)₂(CH₃)–OSiH₃ with each etchant"], "structures_ang": {"the separate cluster": ["C -0.436 2.514 -1.015", "Si -0.142 0.832 -0.345", "O -1.552 0.116 0.077", "Si -2.288 -0.923 1.121", "O 0.814 0.897 0.982", "Si 1.932 0.108 1.898", "O 0.594 -0.116 -1.459", "Si 0.783 -1.652 -2.021", "H 0.515 2.979 -1.320", "H -0.908 3.155 -0.255", "H -1.099 2.469 -1.893", "H -1.984 -0.538 2.520", "H -1.806 -2.304 0.877", "H -3.748 -0.852 0.884", "H 2.375 1.025 2.972", "H 1.325 -1.108 2.493", "H 3.090 -0.284 1.059", "H -0.543 -2.267 -2.273", "H 1.557 -1.586 -3.281", "H 1.519 -2.465 -1.022"], "the reactants' complex": ["C -1.203 -2.461 -1.881", "Si -0.626 -1.165 -0.713", "O -1.104 0.323 -1.157", "Si -2.318 1.322 -1.647", "O 1.015 -1.141 -0.612", "Si 2.324 -0.708 -1.538", "O -1.180 -1.437 0.809", "Si -1.590 -2.683 1.825", "O 1.732 1.974 0.507", "C 0.785 2.769 0.054", "C 1.128 3.440 -1.244", "O -0.290 2.935 0.632", "O 1.817 -1.839 2.048", "O 1.274 0.766 2.756", "O -1.443 1.056 2.311", "H -0.804 -2.277 -2.891", "H -0.867 -3.458 -1.555", "H -2.304 -2.468 -1.941", "H -3.126 1.746 -0.481", "H -3.188 0.601 -2.609", "H -1.717 2.500 -2.307", "H 2.008 0.494 -2.340", "H 2.658 -1.833 -2.445", "H 3.456 -0.454 -0.623", "H -1.348 -2.231 3.211", "H -0.772 -3.878 1.514", "H -3.025 -3.001 1.641", "H 1.498 1.518 1.394", "H 0.406 4.232 -1.473", "H 1.102 2.682 -2.043", "H 2.150 3.845 -1.207", "H 2.756 -2.077 2.061", "H 1.600 -1.710 1.103", "H 0.290 0.788 2.802", "H 1.499 -0.180 2.582", "H -1.492 0.258 1.753", "H -1.102 1.753 1.707"], "saddle 1": ["C -0.575 1.837 -0.338", "Si -0.727 0.040 0.127", "O 0.410 -1.062 -0.364", "Si 1.254 -2.348 0.192", "O -1.833 -0.485 1.259", "Si -1.887 -0.690 2.889", "O -1.850 -0.388 -1.186", "Si -3.270 -1.210 -1.048", "O 2.402 1.052 1.016", "C 1.583 0.814 1.929", "C 1.979 0.992 3.377", "O 0.379 0.407 1.743", "O 1.122 1.314 -3.346", "O 2.803 0.506 -1.563", "O -0.816 -0.118 -3.516", "H -1.149 2.430 0.394", "H 0.466 2.185 -0.294", "H -0.981 2.047 -1.337", "H 1.936 -2.983 -0.962", "H 0.337 -3.335 0.818", "H 2.273 -1.956 1.195", "H -0.840 -1.619 3.380", "H -1.812 0.592 3.628", "H -3.210 -1.305 3.171", "H -3.105 -2.543 -0.416", "H -4.303 -0.445 -0.308", "H -3.762 -1.420 -2.436", "H 2.543 0.685 -0.618", "H 2.999 1.384 3.471", "H 1.909 0.018 3.888", "H 1.268 1.670 3.873", "H 0.152 0.592 -3.431", "H 1.606 1.295 -4.189", "H 3.650 0.960 -1.684", "H 1.774 0.993 -2.627", "H -1.254 -0.219 -2.594", "H -1.470 0.311 -4.092"], "the products' complex": ["C 3.479 0.335 -1.167", "Si 1.777 0.014 -0.578", "O 0.755 1.222 -0.921", "Si -0.565 1.832 -1.699", "O 1.706 -0.326 0.997", "Si 1.851 -1.185 2.389", "O -0.070 2.305 2.535", "Si 0.988 3.284 1.746", "O -0.842 -1.457 -0.612", "C 0.018 -1.900 -1.368", "C -0.183 -3.058 -2.290", "O 1.232 -1.360 -1.427", "O -3.966 0.470 0.971", "O -1.324 0.116 1.713", "O -3.599 -1.467 -0.954", "H 3.888 1.224 -0.662", "H 3.490 0.514 -2.253", "H 4.133 -0.523 -0.943", "H -0.982 0.893 -2.767", "H -0.191 3.134 -2.295", "H -1.668 2.019 -0.733", "H 0.888 -2.311 2.379", "H 1.575 -0.287 3.530", "H 3.231 -1.718 2.495", "H 0.408 3.846 0.498", "H 2.263 2.603 1.409", "H 1.278 4.401 2.678", "H -1.016 -0.381 0.932", "H -1.200 -3.455 -2.198", "H 0.556 -3.839 -2.052", "H 0.009 -2.731 -3.323", "H -3.939 -0.247 0.291", "H -4.603 0.165 1.635", "H -0.482 1.493 2.125", "H -2.276 0.296 1.523", "H -3.990 -2.327 -0.741", "H -2.629 -1.596 -0.863"], "saddle 2": ["C 1.376 -0.901 1.090", "Si -0.062 0.240 0.830", "O -0.011 1.795 1.367", "Si 0.771 3.208 1.037", "O -1.183 -0.032 -0.395", "Si -1.712 0.895 -1.669", "O -1.065 -0.381 2.084", "Si -2.193 0.379 3.010", "O 1.795 -0.514 -2.134", "C 1.754 0.696 -1.795", "C 2.531 1.720 -2.598", "O 1.078 1.154 -0.817", "O 0.676 -2.883 -1.758", "O -1.314 -3.109 1.918", "O -1.522 -2.660 -0.592", "H 1.147 -1.887 0.657", "H 1.518 -1.045 2.172", "H 2.311 -0.540 0.649", "H 2.242 3.039 0.997", "H 0.443 4.107 2.174", "H 0.289 3.852 -0.204", "H -3.104 0.458 -1.931", "H -0.908 0.661 -2.888", "H -1.703 2.329 -1.310", "H -3.078 1.243 2.188", "H -1.561 1.209 4.065", "H -3.015 -0.672 3.660", "H -0.494 -3.557 2.178", "H 3.179 1.245 -3.346", "H 1.815 2.383 -3.108", "H 3.132 2.348 -1.923", "H 0.590 -3.210 -2.667", "H 1.049 -1.955 -1.835", "H -1.169 -2.152 2.124", "H -1.431 -2.976 0.384", "H -0.605 -2.824 -1.092", "H -1.564 -1.661 -0.524"], "intermediate 1": ["C -0.001 1.908 0.636", "Si 0.697 0.246 0.170", "O 1.957 -0.447 1.001", "Si 2.177 -1.313 2.383", "O 1.767 0.909 -1.060", "Si 3.307 0.461 -1.410", "O -0.071 -0.767 -0.958", "Si -0.423 -2.387 -0.939", "O -2.527 -0.029 1.116", "C -1.677 -0.634 1.800", "C -2.091 -1.413 3.026", "O -0.417 -0.665 1.541", "O -3.037 1.381 -1.101", "O -1.275 0.722 -2.772", "O 0.562 2.477 -2.886", "H -0.630 1.903 1.534", "H -0.596 2.304 -0.202", "H 0.837 2.607 0.789", "H 3.647 -1.483 2.521", "H 1.563 -2.659 2.315", "H 1.680 -0.593 3.579", "H 3.438 -1.006 -1.604", "H 4.275 0.892 -0.370", "H 3.676 1.131 -2.685", "H 0.672 -3.142 -0.289", "H -0.550 -2.802 -2.356", "H -1.701 -2.662 -0.243", "H -0.770 0.073 -2.192", "H -1.543 -1.032 3.903", "H -3.171 -1.343 3.202", "H -1.803 -2.468 2.897", "H -3.930 1.080 -1.331", "H -2.779 0.863 -0.290", "H -2.051 1.038 -2.145", "H -0.618 1.511 -2.898", "H 0.320 3.335 -2.504", "H 1.084 2.006 -2.180"], "saddle 3": ["C 0.208 1.862 0.664", "Si -0.669 0.383 -0.053", "O -2.297 0.157 0.217", "Si -3.255 -0.528 1.363", "O 0.171 -0.834 -0.809", "Si 0.260 -2.467 -0.826", "O -1.005 1.192 -1.605", "Si -2.458 1.699 -2.183", "O 1.719 -0.650 2.066", "C 0.538 -0.912 2.375", "C 0.219 -1.601 3.682", "O -0.482 -0.636 1.645", "O 3.000 1.498 -1.747", "O 1.044 1.299 -3.148", "O 3.212 -0.501 -0.146", "H 1.105 2.079 0.063", "H 0.509 1.760 1.714", "H -0.454 2.738 0.568", "H -3.091 0.105 2.694", "H -4.652 -0.294 0.913", "H -3.048 -1.991 1.473", "H -1.102 -3.060 -0.870", "H 1.002 -2.868 -2.045", "H 0.968 -3.006 0.360", "H -2.178 2.442 -3.440", "H -3.147 2.620 -1.245", "H -3.371 0.576 -2.514", "H 2.578 -0.504 0.621", "H -0.460 -0.967 4.273", "H -0.314 -2.542 3.473", "H 1.128 -1.811 4.258", "H 3.800 1.505 -2.299", "H 3.085 0.705 -1.102", "H 0.218 1.244 -2.548", "H 1.076 0.469 -3.652", "H 4.095 -0.535 0.252", "H 2.047 1.373 -2.442"]}, "run_times": ["search by a learned potential (OrbMol-v2) plus a model of solvation (37 atoms): 797 s on 32 vCPUs (AMD EPYC).", "convergence of saddles, with the descents to their ends, by B3LYP-D4 in C-PCM water, in PySCF, 3 runs (37 atoms): 1,109 to 2,147 s each on 16 vCPUs (AMD EPYC).", "relaxation of the lowest candidates by B3LYP-D4 in C-PCM water, in PySCF, 3 runs (37 atoms): 757 to 1,178 s each on 16 vCPUs (AMD EPYC, Intel Xeon).", "vibrations by B3LYP-D4 in C-PCM water, in PySCF, 6 runs (37 atoms): 1,283 to 1,937 s each on 32 vCPUs (AMD EPYC, Intel Xeon).", "def2-TZVPD single points in PySCF, in four functionals in SMD water, and in ωB97M-V also in C-PCM and a vacuum, 7 runs (37 atoms): 1,223 to 1,648 s each on 8 vCPUs (AMD EPYC, Intel Xeon).", "search by a learned potential (OrbMol-v2) plus a model of solvation, 3 runs (17 to 22 atoms): 353 to 685 s each on 16 vCPUs (AMD EPYC, Intel Xeon).", "relaxation of the lowest candidates by B3LYP-D4 in C-PCM water, in PySCF, 2 runs (20 to 22 atoms): 205 to 294 s each on 8 vCPUs (AMD EPYC).", "vibrations by B3LYP-D4 in C-PCM water, in PySCF, 3 runs (17 to 22 atoms): 131 to 465 s each on 16 vCPUs (AMD EPYC).", "relaxation of the lowest candidates by B3LYP-D4 in C-PCM water, in PySCF, 3 runs (6 to 17 atoms): 17 to 272 s each on 4 vCPUs (AMD EPYC).", "search by a learned potential (OrbMol-v2) plus a model of solvation, 2 runs (6 to 8 atoms): 18 to 22 s each on 4 vCPUs (AMD EPYC).", "vibrations by B3LYP-D4 in C-PCM water, in PySCF, 2 runs (6 to 8 atoms): 21 to 50 s each on 4 vCPUs (AMD EPYC).", "def2-TZVPD single points in PySCF, in four functionals in SMD water, and in ωB97M-V also in C-PCM and a vacuum, 5 runs (6 to 22 atoms): 39 to 988 s each on 4 vCPUs (AMD EPYC)."]}